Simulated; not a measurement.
{"series": "Loss of OtBu from MO2(OtBu)2 as a radical, in the gas", "what_changes": "the central atom, M", "about": "These values are gathered from the members' own records, and the series may have further members that aren't given here. A pair of members is compared in the methods that have both. The methods disagree on it if two put it in opposite orders, each by more than any stated margin, and it's otherwise too close to tell if one is within that margin. Signs are counted likewise. A percentage is null where the mean size is within the margin. Agreement between methods doesn't show that they're right.", "quantities": [{"quantity": "the reaction's enthalpy at 298 K, in kJ/mol", "methods_and_checks": ["Single points, in Gaussian bases, on PBE0-D3(BJ) structures, with shared vibrational and spin–orbit terms. CCSD(T) is in a triple-zeta basis, with MP2's correction to quadruple zeta. A member may never have been made. The check that follows covers only the members that are marked as within it. On 30 measured transition metals' bond enthalpies (nearly all to F, Cl or methyl, and none of them to Zr or Hf), ωB97M-V is off by a mean of 18 kJ/mol (4.8%), and passes the marks that were set beforehand."], "members": [{"member": "CrO2(OtBu)2", "note": "ωB97M-V's reaction energy is 45 kJ/mol below CCSD(T)'s 339 (both electronic), so the main value is unsure.", "ωB97M-V": 282.1, "PBE0-D3(BJ)": 289.0, "r²SCAN-D4": 336.0, "ωB97M(2)": 361.8, "CCSD(T)": 327.3}, {"member": "WO2(OtBu)2", "ωB97M-V": 453.5, "PBE0-D3(BJ)": 447.2, "r²SCAN-D4": 451.4, "ωB97M(2)": 466.0, "CCSD(T)": 465.8}], "agreement": {"margin": 4.0, "all methods": {"on_each_member's_sign": {"agree": 2, "disagree": 0}, "on_each_pair's_order": {"agree": 1, "disagree": 0}}, "PBE0-D3(BJ) against ωB97M-V": {"on_each_member's_sign": {"agree": 2, "disagree": 0}, "on_each_pair's_order": {"agree": 1, "disagree": 0}, "mean_difference": 0.3, "mean_absolute_difference_as_percent_of_the_mean_size": 1.8, "mean_absolute_difference_in_changes_between_members_as_percent_of_their_mean_size": 7.7}, "r²SCAN-D4 against ωB97M-V": {"on_each_member's_sign": {"agree": 2, "disagree": 0}, "on_each_pair's_order": {"agree": 1, "disagree": 0}, "mean_difference": 25.9, "mean_absolute_difference_as_percent_of_the_mean_size": 7.6, "mean_absolute_difference_in_changes_between_members_as_percent_of_their_mean_size": 32.7}, "ωB97M(2) against ωB97M-V": {"on_each_member's_sign": {"agree": 2, "disagree": 0}, "on_each_pair's_order": {"agree": 1, "disagree": 0}, "mean_difference": 46.1, "mean_absolute_difference_as_percent_of_the_mean_size": 12.5, "mean_absolute_difference_in_changes_between_members_as_percent_of_their_mean_size": 39.2}, "CCSD(T) against ωB97M-V": {"on_each_member's_sign": {"agree": 2, "disagree": 0}, "on_each_pair's_order": {"agree": 1, "disagree": 0}, "mean_difference": 28.8, "mean_absolute_difference_as_percent_of_the_mean_size": 7.8, "mean_absolute_difference_in_changes_between_members_as_percent_of_their_mean_size": 19.2}}}, {"quantity": "the length of the bond that breaks, in Å", "methods_and_checks": ["Relaxed in PBE0-D3(BJ), in the DFT code. On 33 measured gas-phase bond lengths, PBE0-D3(BJ) is off by a mean of 0.009 Å (0.5%), and passes the marks that were set beforehand."], "members": [{"member": "CrO2(OtBu)2", "PBE0-D3(BJ)": 1.725}, {"member": "WO2(OtBu)2", "PBE0-D3(BJ)": 1.856}]}]}